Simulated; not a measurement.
{"film": "CoAl", "face": "CoAl(110)", "precursor": "CoCp(CO)2", "co_reactants": ["Al(N(CH3)2)3", "H2"], "abbreviations": {"CpH": "cyclopentadiene, C5H6", "Cp": "cyclopentadienyl, C5H5"}, "about": "A calculated cycle of thermal atomic layer deposition (ALD), in growth on one face of the film itself, so it says nothing of nucleation on another material. Its values are calculated, and use a measurement only where they say so. The precursor and the process may never have been tried, and volatility wasn't calculated. * marks an adsorbed species, (g) a gas and (s) a solid. Formulas show which atoms are joined, and no multiple bonds.", "caveat": "In rev-vdW-DF2's tests of this slab with Cl, CO and an adatom, a finer k-mesh than the energies' moved an energy of adsorption by up to 0.02 eV (0.8%), a wider cell (where the site was the same) by 0.006 eV (0.3%), and more held layers by 0.04 eV (1.9%), where the percentages are of those energies' mean size. The clean slab has no moment in rev-vdW-DF2, but r²SCAN+rVV10 has a magnetic state that is 41 meV an atom lower, which isn't used.", "series": ["Thermal ALD on CoAl(110) with Al(N(CH3)2)3 and then H2, in which the metal's precursor changes", "Thermal ALD on CoAl(110) from CoCp(CO)2, in which the co-reactant changes", "Thermal ALD from CoCp(CO)2 and Al(N(CH3)2)3 and then H2, in which the film or its face changes"], "conditions": "CoCp(CO)2 at 10 Pa for 2 s, then Al(N(CH3)2)3 at 100 Pa for 10 s, then H2 at 100 Pa for 10 s, each followed by 5 s in vacuum. Single Al(N(CH3)2)3 units are in equilibrium with larger molecules, which are taken to land as such units with no barrier.", "method": {"slab": "The slab was cut from the crystal at rev-vdW-DF2's lattice (a = 2.839 Å), and is 6.2 Å thick, with its lowest 50% of atoms held and Al and Co outermost. It's the face that NiAl and RhAl have lowest in rev-vdW-DF2, and its surface energy is 5% above that of CoAl's own lowest, (210), at the middle of the film's range of chemical potentials.", "dft": "Plane-wave PAW DFT in our DFT code. Each adsorbed fragment and each step was calculated alone on a slab about 11 to 14 Å wide. Learned potentials proposed poses and paths, and rev-vdW-DF2 gave the structures and the adsorbates' harmonic vibrations. r²SCAN+rVV10, optB88-vdW and RPBE are single points on those. optB88-vdW is close kin to rev-vdW-DF2, so their agreement shows little. RPBE has no dispersion, and can leave a molecule unbound on those structures, which acts as a false barrier to its landing, so its kinetics means little for bulky precursors. r²SCAN+rVV10 would make this slab a magnet, so for states with a moment it ran without spin, and rev-vdW-DF2's change with spin was added. ", "network": "The steps were listed by rule: the loss of each ligand, the scissions of small fragments, chosen transfers of H and of ligands, and the ways to volatile products. A step outside that list may be faster. A metal complex or silane that any of our cycles doses is taken only in the pose in which it lands, even where a step makes it on the face. Some have a form that is lower by 0.2 to about 2 eV, so such a step can be far too slow. A larger ligand breaks down only by the one or two routes that a rough search with the learned potential PET-MAD found easiest, and takes H in one order. That choice matters: for one Ru precursor, adding other cycles' carbon fragments cut the growth 7 to 600 times, and the precursor's own deposition thousands of times. The co-reactant by itself runs on all this cycle's steps, which depend on the precursor's ligands, so its own deposit, and whether growth counts as self-limited, can differ greatly between cycles on one face.", "rates": "Harmonic transition-state theory, on the adsorbates' own modes less a saddle's lowest, with those under 50 cm⁻¹ raised to that, and ideal gases with their full entropy. There's no tunnelling, and equivalent paths count once. Diffusion and a molecule's landing in its adsorbed state are assumed to have no barrier. An atom joins or leaves a solid, with no barrier, as a bare adatom. On a flat face a lone one usually lies well above the solid, so the last ligand may leave more easily at a real step or island. A metal atom can also do so with one of the face's O, as at a kink, and in a further run with one halogen. Either can give etching, which may or may not be real. Where DFT's layers of a compound film's own elements, or of Al or Zn, gather into islands, atoms also pass straight between those and the solids, which can speed etching as well as growth, though a step's values are a lone adatom's. Other atoms first have to leave theirs.", "simulation": "Our own mean-field rate equations, with 15 sites a nm² and nothing fitted to measurements, ran from the clean face for up to 100 cycles. Residues can go on building up for thousands, so even a growth that isn't marked as still changing may later fall, or stop. By-products never return, one with a metal, Si or B but no C or H leaves no faster than its vapour pressure in that functional allows (where it isn't also a reactant, and the calculated solids and 100 Pa of O2 can make it up; RPBE's is often many powers of ten above the others', and can give false etching), and the face keeps its structure. In a cycle, residues stay on top and block the face, and a solid that their chemical potentials favour is only noted. The precursor was also run by itself, on the steps that all its cycles on this face share, and once more with its metal's carbides, nitrides, oxides and phosphides free to grow and one atomic layer of the film within reach. Any carbon of its own can also become graphite, with no barrier, in a third such run, and in no other. In those three its own O, and its N except on a nitride, are crowded as its other fragments are. No other solid has a surface of its own, so the model can miss the growth of an oxide that ends a real window. The cycles ended sooner only where they repeated exactly, or were very slow to integrate. Any others are marked as still changing if their deposit varied by over 5% plus 0.005 atoms a nm² in the last 30, unless they swing. A swing's mean can depend on the time steps. The metal and each calculated compound of the film's two elements can grow, with no barrier to nucleation or to mixing, though a bare metal atom reaches a compound only through its pure solid, and one atomic layer of the earlier film can react in each cycle, or in the whole of a reactant's run by itself. Many windows rest on that depth. Bare foreign adatoms that are under 1e-20 a site name no solid, unless the face also holds islands of them, or bare carbon chains.", "crowding": "A fragment's binding weakens as in DFT's layers of it, or of one with the same two or more atoms other than H, and steeply beyond the densest, which a small cell can make too sharp for a large ligand. Any other, and NH3, is raised by the layer's spreading pressure times its van der Waals footprint, and if it's volatile by at most its binding. Any attraction in DFT's layers is left out, unless single atoms gather into islands. A gas with a calculated vapour pressure counts as volatile above 1e-4 Pa, a sharp switch that can itself start or stop the growth. Only this cycle's own layers lend their curves, so another cycle on this face may crowd the same fragment differently. A molecule that may lie on top of the layer takes almost no room, so one that evaporates slowly can pile up past a layer. A metal complex's saddle is raised as its reactants are, and any other by the mean of its two sides. There are no hydrogen bonds between unlike species, so NH3 and H2O are hindered too much. In 5678 of our rev-vdW-DF2 calculations of a fragment or a saddle in a layer of another, made after this rule was chosen, the mean rise was 0.52 eV, and 0.80 eV by this rule, whose mean error was 0.50 eV (77% of the rises' mean size). 40% of those layers were of O, CO, Cl or F, and 75% on pure metals. A full layer can jam, since a step's products need their whole size in it, which can give a false lack of growth. Growth can be very sensitive to those sizes: making one residue 7% smaller cut one cycle's a hundredfold, and giving fragments that differ only in H their own sizes, in place of one, moved some onsets by over 200 K, in several functionals alike. The model also assumes that H crowds only H, that bare metal atoms crowd only each other, that a co-reactant's own O, N, halogen, Si, B, Al or Zn species crowd only each other (but for O beside a halide or oxide precursor), and that all the rest crowd each other. In DFT's layers those groups do crowd each other. The assumption stands in for a real layer's defects and for reactions on top of it, so the groups' amounts can add up to more than a real face holds. One further run has a single group. Where a layer was calculated in two cells, and its lone fragment binds more strongly in the wider one than in the narrower, that gain counts as part of the crowding here, also for the fragments that take its curve, and so isn't in the printed steps."}, "checks_against_measurements": ["This model missed our pass mark against published processes (70% of each outcome right, and temperatures within 50 K, better than guessing their median and 75% in order). So did an earlier version, whose cases guided its changes. It ran at its own doses, on flat faces, and is fitted to no case, but wasn't built blind to any. Growth counted, self-limited or not, at any temperature that the paper tried, unless one foreign solid stayed favoured. The figures are rev-vdW-DF2's. Its new cases are too few for a pass. Of 6 processes that grew the metal, it grew it in 3, but all of those are just old cases with one more dose. In 6 that grew an oxide or a nitride, it grew no metal, but nothing else either. For 7 precursors, its temperatures of decomposition were a mean 219 K from the published ones (42% of the absolute temperature; +162 K with its sign), or 120 K (23%; +40 K) if their carbon can become graphite, against 85 K for guessing their median. Many of the published ones are only upper bounds, and one is disputed. On the old cases, which are no test of the changes, it grew the metal in 19 of the 24 that did (RPBE in 4, and rev-vdW-DF2 in 2 if every adsorbate crowds every other), and wrongly in 3 of the 11 that didn't. It was off by 78 K (16%; +58 K) in 18 lowest reported temperatures of growth, against 47 K for guessing, and by 267 K (50%; +255 K) in 8 of decomposition, or 126 K (24%; +37 K) with graphite, against 86 K. Temperatures outside 50 to 650 °C count as those ends, and without graphite 9 of the 15 precursors didn't decompose below 650 °C. Most of the processes that grew the metal burn the ligands of Ru, Rh or Ir, and none confirms the model's growth from a chloride, or of a silicide or an aluminide.", "Against the tabulated enthalpies of 26 whole reactions of 12 precursors (halides, carbonyls and RuO₄), for each molecule of precursor, the mean absolute error was 1.57 eV (47% of the mean size) in rev-vdW-DF2, 1.59 (47%) in r²SCAN+rVV10, 1.94 (57%) in optB88-vdW and 1.76 (52%) in RPBE. Every one was too far uphill in every method, so the methods' spread doesn't show this error. VASP repeated three of them in all but RPBE, and was a further 0.05 to 0.36 eV uphill (2% to 13% of the error). In rev-vdW-DF2, 93 differences between them of over 0.3 eV (5.1 on average) were 15% off, and 95% had the right sign. So rev-vdW-DF2 missed our pass mark (0.5 eV and 15%). For 3 that burn two precursors' ligands, the mean absolute error was 5.53 eV (8.9% of the mean size) in rev-vdW-DF2, 4.46 (7.1%) in r²SCAN+rVV10, 5.67 (9.1%) in optB88-vdW and 4.88 (7.8%) in RPBE. So rev-vdW-DF2 missed our pass mark (the same).", "Against 15 barriers of small molecules on Ru, Rh, Ir and NiAl, derived from measurements (three are those of functionals that match molecular beams, one of them RPBE), the mean absolute error was 0.41 eV (46% of the mean size) in rev-vdW-DF2, 0.50 (55%) in r²SCAN+rVV10, 0.35 (39%) in optB88-vdW and 0.16 (18%) in RPBE. On average rev-vdW-DF2 put the 7 from the gas 0.56 eV (77%) too low, the 5 splittings on the surface 0.29 eV (31%) too low and the 3 recombinations 0.28 eV (22%) too high. In rev-vdW-DF2, 29 differences between them of over 0.2 eV (0.87 on average) were 58% off, and 86% had the right sign. So rev-vdW-DF2 missed our pass mark (0.2 eV and 25%, with differences under 50% off and 85% right in sign). RPBE met it. Trends between faces are barely tested. No measured case had a halogen, a precursor or a large ligand, or was on Mo or a silicide.", "Against 9 binding energies of H, O and small molecules on Ru, Rh and Ir, derived from measurements, the mean absolute error was 0.33 eV (29% of the mean size) in rev-vdW-DF2, 0.49 (43%) in r²SCAN+rVV10, 0.33 (29%) in optB88-vdW and 0.29 (25%) in RPBE. In rev-vdW-DF2, all of them were too strong. RPBE's error is mostly that of NH₃ and two alkanes, which it binds too weakly or not at all. In rev-vdW-DF2, 7 differences between them of over 0.2 eV (0.61 on average) were 25% off, and 100% had the right sign. So rev-vdW-DF2 missed our pass mark (0.2 eV and 25%, with differences under 50% off and 85% right in sign). Trends between faces are barely tested. No measured case had a halogen, a precursor or a large ligand, or was on Mo or a compound."], "this_network": {"fragments": 99, "steps": {"with a saddle": 148, "with no saddle on their lowest proposed path": 2, "with an estimated top": 2}, "layers": 21}, "how_steps_are_given": "Each functional's list is the reaction energy and the barrier (electronic, in eV), and log10 of the rate constant per second at 200, 300 and 400 °C. All are for the bare face, and count from reactants that lie apart, so crowding changes them. A rate is the constant times each reactant's coverage, and a landing's is for one site at its dose's pressure. The bonds and the prefactor are rev-vdW-DF2's, and the prefactor goes with the electronic barrier at 300 °C. The lists of fastest steps rank only scissions, chosen transfers and desorption, and not additions or most other reverse steps, which may be faster.", "cycle": {"simulation": "rev-vdW-DF2's at 375 °C", "outcome": "self-limited growth, with solid C favoured", "its last cycle's balance for each Co atom, to two figures, without traces but with side reactions, which an endless supply of gas can make huge": "0.51 [Al(N(CH3)2)3]2(g) + 0.24 Al(N(CH3)2)3(g) + CoCp(CO)2(g) → 0.073 Co2Al5(s) + 0.0056 Co2Al9(s) + 0.84 CoAl(s) + 0.8 CH3CHCH2(g) + 1.9 CH3NCH2(g) + 1.7 C2H4(g) + 1.9 HCN(g) + 2 CO(g) + 0.099 H2(g) + 1.2 CH4(g)", "route": "One closed route along that cycle's net flows, for one unit of CoAl. Others run beside it, so its net reaction needn't be the balance.", "net": {"reaction": "1/2 [Al(N(CH3)2)3]2(g) + CoCp(CO)2(g) + H2(g) → CoAl(s) + CH3CHCH2(g) + 3 CH3NCH2(g) + C2H4(g) + 2 CO(g)", "electronic energy, and free energy at 200, 300 and 400 °C with each gas at 1 bar, in eV": {"rev-vdW-DF2": [5.02, 1.02, 0.25, -0.52], "r²SCAN+rVV10": [5.44, 1.44, 0.66, -0.1], "optB88-vdW": [5.13, 1.13, 0.35, -0.41], "RPBE": [3.26, -0.74, -1.52, -2.28]}, "agreement": "The functionals disagree on the sign at 300 °C, where they differ by up to 2.18 eV, or 314% of its mean size.", "by_other_methods": {"about": "Enthalpy at 298 K, partly from measurement. The gases and the solid's free atoms are in each method, in Gaussians, with rev-vdW-DF2's vibrations. The atoms condense by their elements' measured enthalpies of sublimation (CRC Handbook, 2000), and a compound forms from its elements in rev-vdW-DF2. It has no spin–orbit coupling, whose lowering of a heavy atom would put deposition further downhill. No rate or simulation uses it. Against the tabulated enthalpies of 12 reductions of gaseous halides and oxides by H₂, the mean absolute error was 0.46 eV (20% of the mean size) in ωB97M-V, 0.55 (23%) in ωB97M(2) and 0.35 (15%) in CCSD(T). So ωB97M-V missed our pass mark (0.5 eV and 15%). On the 26 reactions by which the slabs' methods were checked, the mean absolute error was 0.72 eV (21% of the mean size) in ωB97M-V, 0.85 (25%) in ωB97M(2) and 0.32 (9.4%) in CCSD(T). On the 3 that burn ligands, the mean absolute error was 1.68 eV (2.7% of the mean size) in ωB97M-V, 1.68 (2.7%) in ωB97M(2) and 0.32 (2.1%) in CCSD(T) (on the 1 that gave a value). No scored case had Rh or Ir. The double hybrid ωB97M(2) can break down on Ni and Co complexes: it gives 4.0 eV for Ni(CO)4 → Ni + 4 CO, over twice CCSD(T)'s 1.9. No scored case had Co.", "enthalpy_at_25_°C_eV": {"ωB97M-V": 3.28, "ωB97M(2)": 6.32}}}, "doses": [{"dose": "CoCp(CO)2", "sum": "CoCp(CO)2(g) + Al* → CoAl(s) + CCHCHCC* + 2 CO(g) + 3/2 H2(g)", "steps": [{"step": "CoCp(CO)2(g) → CoCp(CO)2*", "rev-vdW-DF2": [-2.89, 0.0, 3.8, 3.7, 3.7], "r²SCAN+rVV10": [-3.22, 0.0, 3.8, 3.7, 3.7], "optB88-vdW": [-2.83, 0.0, 3.8, 3.7, 3.7], "RPBE": [-1.26, 0.0, 3.8, 3.7, 3.7]}, {"step": "CoCp(CO)2* → CoCp(CO)* + CO*", "rev-vdW-DF2": [-0.75, 0.03, 11.9, 11.9, 12.0], "r²SCAN+rVV10": [-0.96, 0.0, 12.3, 12.2, 12.2], "optB88-vdW": [-0.72, 0.02, 12.0, 12.0, 12.1], "RPBE": [-0.81, 0.04, 11.8, 11.9, 11.9], "bonds_at_the_saddle": "Co–C 2.32 Å", "log10_prefactor": 12.2}, {"step": "CoCp(CO)* → Co(Cp)* + CO*", "rev-vdW-DF2": [-0.31, 0.22, 11.0, 11.5, 11.8], "r²SCAN+rVV10": [-0.21, 0.28, 10.3, 10.9, 11.3], "optB88-vdW": [-0.36, 0.17, 11.5, 11.8, 12.1], "RPBE": [-0.76, 0.0, 13.0, 13.1, 13.1], "bonds_at_the_saddle": "Co–C 2.48 Å", "log10_prefactor": 13.4}, {"step": "Co(Cp)* → Co(cyclo[CCHCHCHCH])* + H*", "rev-vdW-DF2": [0.32, 1.04, 2.7, 4.3, 5.5], "r²SCAN+rVV10": [0.18, 1.01, 3.0, 4.6, 5.7], "optB88-vdW": [0.46, 1.2, 0.9, 2.9, 4.3], "RPBE": [0.63, 1.37, -0.8, 1.5, 3.0], "bonds_at_the_saddle": "C–H 1.55 Å", "log10_prefactor": 13.5}, {"step": "Co(cyclo[CCHCHCHCH])* → Co* + cyclo[CCHCHCHCH]*", "rev-vdW-DF2": [0.59, 0.78, 5.4, 6.8, 7.7], "r²SCAN+rVV10": [1.8, 3.8, 5.2], "optB88-vdW": [0.52, 0.71, 6.2, 7.4, 8.3], "RPBE": [0.69, 0.83, 4.8, 6.3, 7.4], "bonds_at_the_saddle": "Co–C 2.81 Å", "log10_prefactor": 13.6}, {"step": "cyclo[CCHCHCHCH]* → cyclo[CCCHCHCH]* + H*", "rev-vdW-DF2": [-0.44, 0.43, 9.9, 10.5, 10.9], "r²SCAN+rVV10": [-0.65, 0.28, 11.4, 11.8, 12.0], "optB88-vdW": [-0.42, 0.46, 9.5, 10.2, 10.7], "RPBE": [-0.54, 0.31, 11.1, 11.5, 11.8], "bonds_at_the_saddle": "C–H 1.50 Å", "log10_prefactor": 14.3}, {"step": "cyclo[CCCHCHCH]* → CCHCHCHC*", "rev-vdW-DF2": [-1.17, 0.49, 8.0, 8.8, 9.5], "r²SCAN+rVV10": [-1.2, 0.56, 7.2, 8.2, 8.9], "optB88-vdW": [0.48, 8.1, 8.9, 9.5], "RPBE": [-1.21, 0.55, 7.4, 8.3, 9.0], "bonds_at_the_saddle": "C–C 2.10 Å", "log10_prefactor": 13.2}, {"step": "CCHCHCHC* → CCHCHCC* + H*", "rev-vdW-DF2": [0.36, 1.83, -4.7, -1.6, 0.6], "r²SCAN+rVV10": [0.25, 1.78, -4.2, -1.1, 1.0], "optB88-vdW": [0.44, 1.93, -5.7, -2.4, -0.1], "RPBE": [0.56, 2.08, -7.3, -3.7, -1.2], "bonds_at_the_saddle": "C–H 1.55 Å", "log10_prefactor": 14.5}, {"step": "CO* → CO(g)", "times": "2", "rev-vdW-DF2": [2.3, 2.3, -7.9, -3.8, -0.9], "r²SCAN+rVV10": [2.53, 2.53, -10.3, -5.8, -2.6], "optB88-vdW": [2.23, 2.23, -7.1, -3.2, -0.4], "RPBE": [1.9, 1.9, -3.6, -0.3, 2.1], "log10_prefactor": 16.4}, {"step": "2 H* → H2*, with no saddle by assumption", "times": "3/2", "note": "Many starts of H2* fell apart as they relaxed on the learned potential PET-MAD, so the simulation lets it split and rejoin with no saddle, beside any path that has one. DFT didn't test that.", "reaction_energy_eV": {"rev-vdW-DF2": 1.43, "r²SCAN+rVV10": 1.67, "optB88-vdW": 1.3, "RPBE": 1.2}}, {"step": "H2* → H2(g)", "times": "3/2", "rev-vdW-DF2": [0.04, 0.04, 11.6, 11.5, 11.4], "r²SCAN+rVV10": [0.04, 0.04, 11.7, 11.6, 11.5], "optB88-vdW": [0.05, 0.05, 11.5, 11.4, 11.3], "RPBE": [0.0, 0.0, 12.1, 11.9, 11.8], "log10_prefactor": 11.9}, {"step": "Co* → Co(s)", "note": "r²SCAN+rVV10's energy is left out, since the adatom's borrowed change with spin wouldn't cancel against the solid's own. That functional's simulation still uses it.", "reaction_energy_eV": {"rev-vdW-DF2": -0.96, "optB88-vdW": -0.91, "RPBE": -0.7}}, {"step": "Co(s) + Al* → CoAl(s)", "reaction_energy_eV": {"rev-vdW-DF2": -0.65, "r²SCAN+rVV10": -0.53, "optB88-vdW": -0.62, "RPBE": -0.77}}]}, {"dose": "Al(N(CH3)2)3", "sum": "1/2 [Al(N(CH3)2)3]2(g) → Al(N(CH3)2)* + 2 CH3NCH2(g) + H2(g)", "steps": [{"step": "[Al(N(CH3)2)3]2(g) → 2 Al(N(CH3)2)3*", "times": "1/2", "rev-vdW-DF2": [-3.2, 0.0, 4.7, 4.6, 4.3], "r²SCAN+rVV10": [-3.2, 0.0, 4.7, 4.6, 4.5], "optB88-vdW": [-3.31, 0.0, 4.7, 4.6, 4.5], "RPBE": [-0.5, 0.0, -2.1, -4.4, -5.9]}, {"step": "Al(N(CH3)2)3* → Al(N(CH3)2)2* + N(CH3)2*", "rev-vdW-DF2": [-0.09, 0.47, 7.0, 7.8, 8.5], "r²SCAN+rVV10": [-0.2, 0.21, 9.7, 10.1, 10.4], "optB88-vdW": [0.05, 0.6, 5.6, 6.7, 7.5], "RPBE": [0.04, 0.65, 5.1, 6.3, 7.1], "bonds_at_the_saddle": "Al–N 2.27 Å", "log10_prefactor": 12.0}, {"step": "Al(N(CH3)2)2* → Al(N(CH3)2)* + N(CH3)2*", "rev-vdW-DF2": [0.07, 0.61, 7.5, 8.6, 9.3], "r²SCAN+rVV10": [-0.19, 0.44, 9.3, 10.0, 10.6], "optB88-vdW": [0.17, 0.65, 7.0, 8.2, 9.0], "RPBE": [-0.06, 0.51, 8.6, 9.5, 10.1], "bonds_at_the_saddle": "Al–N 2.43 Å", "log10_prefactor": 13.9}, {"step": "N(CH3)2* → CH3NCH2* + H*", "times": "2", "rev-vdW-DF2": [-0.84, 0.3, 11.0, 11.4, 11.7], "r²SCAN+rVV10": [-1.0, 0.29, 11.1, 11.5, 11.8], "optB88-vdW": [-0.68, 0.38, 10.1, 10.7, 11.1], "RPBE": [-0.7, 0.38, 10.2, 10.7, 11.1], "bonds_at_the_saddle": "C–H 1.48 Å", "log10_prefactor": 14.1}, {"step": "CH3NCH2* → CH3NCH2(g)", "times": "2", "rev-vdW-DF2": [2.0, 2.0, -3.0, 0.7, 3.3], "r²SCAN+rVV10": [2.35, 2.35, -6.7, -2.4, 0.6], "optB88-vdW": [1.88, 1.88, -1.7, 1.8, 4.2], "RPBE": [0.94, 0.94, 8.4, 10.0, 11.2], "log10_prefactor": 18.3}, {"step": "2 H* → H2*, with no saddle by assumption", "values": "as above"}, {"step": "H2* → H2(g)", "values": "as above"}]}, {"dose": "H2", "sum": "Al(N(CH3)2)* + CCHCHCC* + 7/2 H2(g) → Al* + CH3CHCH2(g) + CH3NCH2(g) + C2H4(g)", "steps": [{"step": "CCHCHCC* → CHCC* + CHC*", "rev-vdW-DF2": [1.02, 1.66, -4.3, -1.4, 0.7], "r²SCAN+rVV10": [0.87, 1.53, -3.0, -0.3, 1.7], "optB88-vdW": [1.03, 1.71, -5.0, -1.9, 0.3], "RPBE": [1.35, 1.89, -6.9, -3.5, -1.1], "bonds_at_the_saddle": "C–C 2.17 Å", "log10_prefactor": 13.2}, {"step": "Al(N(CH3)2)* → Al* + N(CH3)2*", "rev-vdW-DF2": [0.64, 1.17, -0.7, 1.4, 2.9], "r²SCAN+rVV10": [0.63, 1.23, -1.3, 0.9, 2.5], "optB88-vdW": [0.7, 1.21, -1.1, 1.1, 2.6], "RPBE": [1.32, 1.79, -7.2, -4.0, -1.7], "bonds_at_the_saddle": "Al–N 2.45 Å", "log10_prefactor": 11.7}, {"step": "N(CH3)2* → CH3NCH2* + H*", "values": "as above"}, {"step": "CH3NCH2* → CH3NCH2(g)", "values": "as above"}, {"step": "H2(g) → H2*", "times": "7/2", "rev-vdW-DF2": [-0.04, 0.0, 5.8, 5.7, 5.7], "r²SCAN+rVV10": [-0.04, 0.0, 5.8, 5.7, 5.7], "optB88-vdW": [-0.05, 0.0, 5.8, 5.7, 5.7], "RPBE": [0.0, 0.0, 5.8, 5.7, 5.7]}, {"step": "H2* → 2 H*, with no saddle by assumption", "times": "7/2", "note": "Many starts of H2* fell apart as they relaxed on the learned potential PET-MAD, so the simulation lets it split and rejoin with no saddle, beside any path that has one. DFT didn't test that.", "reaction_energy_eV": {"rev-vdW-DF2": -1.43, "r²SCAN+rVV10": -1.67, "optB88-vdW": -1.3, "RPBE": -1.2}}, {"step": "CHCC* + H* → CH2CC*", "rev-vdW-DF2": [-0.03, 0.8, 4.1, 5.7, 6.7], "r²SCAN+rVV10": [0.09, 0.86, 3.5, 5.1, 6.3], "optB88-vdW": [-0.1, 0.85, 3.6, 5.2, 6.3], "RPBE": [-0.39, 0.74, 4.8, 6.2, 7.2], "bonds_at_the_saddle": "C–H 1.62 Å", "log10_prefactor": 12.7}, {"step": "CH2CC* + H* → CH3CC*", "rev-vdW-DF2": [-0.12, 0.87, 3.2, 4.8, 5.9], "r²SCAN+rVV10": [-0.1, 0.9, 2.9, 4.5, 5.7], "optB88-vdW": [-0.16, 0.89, 3.1, 4.7, 5.8], "RPBE": [-0.19, 0.97, 2.2, 4.0, 5.2], "bonds_at_the_saddle": "C–H 1.59 Å", "log10_prefactor": 12.5}, {"step": "CH3CC* + H* → CH3CCH*", "rev-vdW-DF2": [-0.12, 0.87, 3.9, 5.5, 6.7], "r²SCAN+rVV10": [-0.15, 0.93, 3.2, 5.0, 6.2], "optB88-vdW": [-0.15, 0.88, 3.7, 5.4, 6.5], "RPBE": [-0.07, 0.88, 3.8, 5.5, 6.6], "bonds_at_the_saddle": "C–H 1.55 Å", "log10_prefactor": 13.2}, {"step": "CH3CCH* + H* → CH3CHCH*", "rev-vdW-DF2": [0.77, 1.32, -1.3, 1.2, 2.9], "r²SCAN+rVV10": [0.97, 1.51, -3.3, -0.5, 1.5], "optB88-vdW": [0.71, 1.29, -1.0, 1.5, 3.2], "RPBE": [0.61, 1.29, -1.0, 1.4, 3.1], "bonds_at_the_saddle": "C–H 1.51 Å", "log10_prefactor": 12.8}, {"step": "CH3CHCH* + H* → CH3CHCH2*", "rev-vdW-DF2": [0.23, 0.5, 7.5, 8.5, 9.1], "r²SCAN+rVV10": [0.25, 0.52, 7.3, 8.3, 9.0], "optB88-vdW": [0.21, 0.52, 7.3, 8.3, 9.0], "RPBE": [0.21, 0.52, 7.3, 8.3, 9.1], "bonds_at_the_saddle": "C–H 1.68 Å", "log10_prefactor": 12.9}, {"step": "CH3CHCH2* → CH3CHCH2(g)", "rev-vdW-DF2": [1.39, 1.39, 3.3, 5.8, 7.6], "r²SCAN+rVV10": [1.67, 1.67, 0.3, 3.4, 5.5], "optB88-vdW": [1.25, 1.25, 4.8, 7.0, 8.6], "RPBE": [0.44, 0.44, 13.0, 13.1, 13.1], "log10_prefactor": 18.0}, {"step": "CHC* + H* → CH2C*", "rev-vdW-DF2": [0.02, 0.92, 3.8, 5.5, 6.7], "r²SCAN+rVV10": [0.06, 0.96, 3.3, 5.1, 6.4], "optB88-vdW": [0.0, 0.95, 3.4, 5.2, 6.5], "RPBE": [-0.16, 0.81, 4.9, 6.4, 7.5], "bonds_at_the_saddle": "C–H 1.48 Å", "log10_prefactor": 13.6}, {"step": "CH2C* + H* → CH2CH*", "rev-vdW-DF2": [0.51, 0.88, 3.4, 5.1, 6.2], "r²SCAN+rVV10": [0.62, 1.01, 2.1, 4.0, 5.3], "optB88-vdW": [0.47, 0.86, 3.6, 5.2, 6.4], "RPBE": [0.46, 0.91, 3.1, 4.8, 6.0], "bonds_at_the_saddle": "C–H 1.58 Å", "log10_prefactor": 12.8}, {"step": "CH2CH* + H* → C2H4*", "rev-vdW-DF2": [0.2, 0.5, 7.4, 8.4, 9.1], "r²SCAN+rVV10": [0.22, 0.52, 7.3, 8.3, 9.0], "optB88-vdW": [0.18, 0.52, 7.3, 8.3, 9.0], "RPBE": [0.16, 0.51, 7.4, 8.3, 9.0], "bonds_at_the_saddle": "C–H 1.70 Å", "log10_prefactor": 12.8}, {"step": "C2H4* → C2H4(g)", "rev-vdW-DF2": [1.4, 1.4, 2.4, 5.0, 6.7], "r²SCAN+rVV10": [1.69, 1.69, -0.7, 2.4, 4.5], "optB88-vdW": [1.25, 1.25, 4.0, 6.3, 7.8], "RPBE": [0.61, 0.61, 10.8, 11.9, 12.6], "log10_prefactor": 17.2}]}]}, "competing_reactions": {"fastest_steps_of_each_reactant_and_ligand": {"CoCp(CO)2*": [{"step": "CoCp(CO)2* → Co(cyclo[CCHCHCHCH])(CO)2* + H*", "rev-vdW-DF2": [-0.42, 0.25, 12.1, 12.2, 12.3], "r²SCAN+rVV10": [-0.61, 0.08, 13.0, 13.1, 13.1], "optB88-vdW": [-0.24, 0.45, 10.0, 10.4, 10.8], "RPBE": [-0.07, 0.6, 8.3, 9.1, 9.6], "bonds_at_the_saddle": "C–H 1.53 Å", "log10_prefactor": 14.4}, {"step": "CoCp(CO)2* → CoCp(CO)* + CO*", "values": "as above"}, {"step": "CoCp(CO)2* → Co(CO)2* + (Cp)*", "note": "Its top is the highest of several saddles. In DFT further bonds parted beyond its top.", "rev-vdW-DF2": [0.04, 0.75, 5.2, 6.5, 7.4], "r²SCAN+rVV10": [0.0, 0.72, 5.6, 6.8, 7.6], "optB88-vdW": [0.19, 0.85, 4.2, 5.7, 6.7], "RPBE": [0.23, 2.8, 4.5, 5.7], "bonds_at_the_saddle": "Co–C 4.26 Å", "log10_prefactor": 13.1}, {"step": "CoCp(CO)2* → CoCp(CO)2(g)", "rev-vdW-DF2": [2.89, 2.89, -11.8, -6.5, -2.9], "r²SCAN+rVV10": [3.22, 3.22, -15.3, -9.4, -5.3], "optB88-vdW": [2.83, 2.83, -11.1, -6.0, -2.4], "RPBE": [1.26, 1.26, 5.6, 7.8, 9.3], "log10_prefactor": 18.9}], "Al(N(CH3)2)3*": [{"step": "Al(N(CH3)2)3* → Al(N(CH3)2)2* + N(CH3)2*", "values": "as above"}, {"step": "Al(N(CH3)2)3* → Al(N(CH3)2)3(g)", "rev-vdW-DF2": [2.55, 2.55, -7.6, -3.0, 0.2], "r²SCAN+rVV10": [2.65, 2.65, -8.7, -3.9, -0.6], "optB88-vdW": [2.67, 2.67, -8.9, -4.0, -0.7], "RPBE": [0.68, 0.68, 12.3, 13.1, 13.1], "log10_prefactor": 19.4}], "H2*": [{"step": "H2* → H2(g)", "values": "as above"}, {"step": "H2* → 2 H*", "rev-vdW-DF2": [-1.43, 0.07, 10.5, 10.5, 10.6], "r²SCAN+rVV10": [-1.67, 0.01, 11.1, 11.1, 11.1], "optB88-vdW": [-1.3, 0.08, 10.3, 10.4, 10.5], "RPBE": [-1.2, 0.15, 9.6, 9.8, 10.0], "bonds_at_the_saddle": "H–H 0.76 Å", "log10_prefactor": 11.1}], "(Cp)*": [{"step": "(Cp)* → cyclo[CCHCHCHCH]* + H*", "rev-vdW-DF2": [0.2, 0.78, 6.6, 7.9, 8.8], "r²SCAN+rVV10": [0.3, 0.87, 5.7, 7.1, 8.1], "optB88-vdW": [0.15, 0.74, 7.0, 8.2, 9.1], "RPBE": [0.2, 0.66, 7.9, 8.9, 9.7], "bonds_at_the_saddle": "C–H 1.69 Å", "log10_prefactor": 14.7}], "CO*": [{"step": "CO* → CO(g)", "values": "as above"}, {"step": "CO* → C* + O*", "rev-vdW-DF2": [0.25, 1.95, -8.1, -4.6, -2.2], "r²SCAN+rVV10": [0.12, 2.02, -9.0, -5.3, -2.8], "optB88-vdW": [0.19, 1.94, -8.1, -4.6, -2.2], "RPBE": [0.82, 2.34, -12.3, -8.1, -5.1], "bonds_at_the_saddle": "C–O 1.75 Å", "log10_prefactor": 12.5}], "N(CH3)2*": [{"step": "N(CH3)2* → CH3NCH2* + H*", "values": "as above"}]}, "the_precursor_alone": {"about": "One dose and purge of the precursor on the clean face at 400 °C, in rev-vdW-DF2's simulation.", "gases_given_off_less_taken_up_per_nm2": {"CO(g)": 8.9, "H2(g)": 6.6, "CoCp(CO)2(g)": -4.4}, "left_on_each_nm2": {"CCHCHCC*": 4.4, "Co*": 0.3}, "one_of_its_routes": "CoCp(CO)2(g) → Co(s) + CCHCHCC* + 2 CO(g) + 3/2 H2(g)", "steps": [{"step": "CoCp(CO)2(g) → CoCp(CO)2*", "values": "as above"}, {"step": "CoCp(CO)2* → CoCp(CO)* + CO*", "values": "as above"}, {"step": "CoCp(CO)* → Co(Cp)* + CO*", "values": "as above"}, {"step": "Co(Cp)* → Co(cyclo[CCHCHCHCH])* + H*", "values": "as above"}, {"step": "Co(cyclo[CCHCHCHCH])* → Co* + cyclo[CCHCHCHCH]*", "values": "as above"}, {"step": "cyclo[CCHCHCHCH]* → cyclo[CCCHCHCH]* + H*", "values": "as above"}, {"step": "cyclo[CCCHCHCH]* → CCHCHCHC*", "values": "as above"}, {"step": "CCHCHCHC* → CCHCHCC* + H*", "values": "as above"}, {"step": "CO* → CO(g)", "times": "2", "values": "as above"}, {"step": "2 H* → H2*, with no saddle by assumption", "times": "3/2", "values": "as above"}, {"step": "H2* → H2(g)", "times": "3/2", "values": "as above"}, {"step": "Co* → Co(s)", "values": "as above"}]}, "by_thermodynamics": {"about": "Each reactant's most favourable overall reaction by itself or with the film, whatever its rate, among the calculated solids and this network's gases, by rev-vdW-DF2's free energy at 300 °C.", "CoCp(CO)2": {"reaction": "4/3 CoAl(s) + CoCp(CO)2(g) → 2/3 Al2O3(s) + 7/3 Co(s) + 23/4 C(s) + 5/4 CH4(g)", "electronic energy, and free energy at 200, 300 and 400 °C with each gas at 1 bar, in eV": {"rev-vdW-DF2": [-8.32, -7.83, -7.73, -7.62], "r²SCAN+rVV10": [-9.39, -8.9, -8.8, -8.69], "optB88-vdW": [-8.74, -8.26, -8.15, -8.04], "RPBE": [-6.09, -5.61, -5.51, -5.4]}, "agreement": "The functionals agree on the sign at 300 °C, where they differ by up to 3.29 eV, or 44% of its mean size."}, "Al(N(CH3)2)3": {"reaction": "4 CoAl(s) + [Al(N(CH3)2)3]2(g) → 6 AlN(s) + 4 Co(s) + 3 C(s) + 9 CH4(g)", "electronic energy, and free energy at 200, 300 and 400 °C with each gas at 1 bar, in eV": {"rev-vdW-DF2": [-13.83, -19.33, -20.3, -21.26], "r²SCAN+rVV10": [-15.72, -21.23, -22.2, -23.15], "optB88-vdW": [-14.72, -20.23, -21.2, -22.15], "RPBE": [-13.42, -18.93, -19.9, -20.85]}, "agreement": "The functionals agree on the sign at 300 °C, where they differ by up to 2.30 eV, or 11% of its mean size."}, "H2": "none"}, "decomposition_in_the_gas": {"method": "Single points in Gaussian bases in our DFT code, on PBE0-D3(BJ) structures, for the single steps that a search with the learned potential OrbMol-v2 found likeliest. Saddles have transition-state theory's rates, and bonds that break without one a ceiling, from rejoining at every collision. The rates are for 10 Pa of the vapour in 100 Pa of N2, and are forward ones alone, so less is lost where the products rejoin. Surfaces, chains and routes of several steps aren't counted, and can be far faster. Against 5 measured rates of silanes' and aluminium alkyls' eliminations at high pressure, the rates were off by a mean factor of 18.1 in ωB97M-V, 19.8 in PBE0-D3(BJ) and 86.0 in r²SCAN-D4. As free-energy barriers, in ωB97M-V, 8 differences between them of over 0.2 eV (0.68 on average) were 29% off, and 100% had the right sign. So ωB97M-V missed our pass mark (tenfold, with differences under 50% off and 85% right in sign). No transition metal's rate was checked, nor the slowing at low pressure. These rates aren't in the simulation.", "CoCp(CO)2": {"fastest_at_400_°C": "CoCp(CO)2 → CoCp(CO) + CO", "doubts": ["Some of these results are doubtful; see the notes after them."], "log10 of a ceiling on the calculated channels' forward rate per second at 200, 300 and 400 °C": {"ωB97M-V": [4.1, 5.4, 6.0], "PBE0-D3(BJ)": [2.8, 4.5, 5.5], "r²SCAN-D4": [-2.6, 1.0, 3.4], "ωB97M(2)": [-14.5, -8.8, -4.8], "CCSD(T)": [-1.1, 2.2, 4.2]}, "notes_on_the_results": {"doubts": ["The fastest channel, CoCp(CO)2 → CoCp(CO) + CO, needs a change of spin, so its real rate may be lower by many powers of ten.", "ωB97M-V's energy of CoCp(CO)2 → CoCp(CO) + CO is 66 kJ/mol below CCSD(T)'s 187 (both electronic), so the main value is unsure.", "The energy of CoCp(CO)2 → CoCp(CO) + CO by ωB97M(2) lies 108 kJ/mol outside the other functionals' 121 to 201 (all electronic). Either side may be wrong."]}}, "Al(N(CH3)2)3": {"fastest_at_400_°C": "Al(N(CH3)2)3 → AlH(N(CH3)2)2 + CH3NCH2", "doubts": ["These are the rates of the route through single Al(N(CH3)2)3 alone, and neither the vapour's rate nor a ceiling on it: at 300 °C it's mostly oligomers, which may decompose far faster by themselves.", "Some of these results are doubtful; see the notes after them."], "log10 of the calculated channels' forward rate per second at 200, 300 and 400 °C": {"ωB97M-V": [-10.5, -5.0, -1.2], "PBE0-D3(BJ)": [-9.6, -4.3, -0.5], "r²SCAN-D4": [-8.3, -3.2, 0.4], "ωB97M(2)": [-10.5, -5.0, -1.2], "CCSD(T)": [-10.8, -5.3, -1.4]}, "notes_on_the_results": {"doubts": ["The splitting of Al2(N(CH3)2)6 isn't counted as decomposition. In ωB97M-V, under 0.1% of the formula units in 10 Pa are single Al(N(CH3)2)3 at 100 °C, and 16.8% at 400 °C. The total lacks their reactions with each other, and the oligomers' own channels."]}}, "H2": {"fastest_at_400_°C": "H2 → 2 H", "log10 of a ceiling on the calculated channels' forward rate per second at 200, 300 and 400 °C": {"ωB97M-V": [-39.8, -31.6, -25.8], "PBE0-D3(BJ)": [-38.0, -30.1, -24.5], "r²SCAN-D4": [-39.4, -31.3, -25.6], "ωB97M(2)": [-39.8, -31.6, -25.8], "CCSD(T)": [-40.2, -31.9, -26.1]}}}}, "simulated_growth": {"about": "Simulated every 25 °C. Growth is the metal's atoms a nm² in the last cycle, and counts from 0.15. It's unlimited, as in chemical vapour deposition, if it's over 30 or if a dose of the precursor by itself still deposits over a quarter as much after 200 to 1,900 s of it, on the shared steps, which lack any traps or routes that this cycle's add. That deposit may then still be changing, by tenfold or more. What one reactant deposits otherwise is named at about that share, and etching is a net loss of the metal. Such rates assume an endless supply of gas. Self-limited growth needn't be saturated, since the cycle may clear the residues that stop a reactant by itself. A window is where growth is self-limited, the metal's share of the deposit is within 9 at.% of the film's, the precursor doesn't go on depositing with its residues, and no foreign solid is named. One is named only if it's favoured at the end of every dose (in unlimited growth, of the precursor's), among the elements and the incomplete set of compounds, nearly all binary, that were calculated. The face also has to hold over one atom a nm² of each of its foreign elements, even if only in whole ligands, so a solid may be favoured within a window too. Of several, the one that gains most for each of its atoms is named, though another may be more stable. Where the cycles swing, and no solid passes that test in all of them, one that passes it in over half of them is named. Wherever growth passed those tests as self-limited, up to five cycles were also run with the precursor's dose 100 times as long, and likewise with that of any co-reactant with Al or Zn. The precursor's part of a deposit is its metal, and that co-reactant's is all the rest. Unless that part was then under 4.5 atoms a nm², or under 7.5 times the usual growth, whole runs followed with the dose 10 and 100 times as long, and one that swings gives its mean. A rise from one length to the next is steep if each usual dose's length adds over 0.15 atoms a nm², and over a quarter of the usual growth. Growth doesn't count as self-limited where that part passes 45 atoms a nm² (80 for the precursor on a metal, with a co-reactant of Si or B, or with one of Al or Zn where the precursor alone deposits under 0.15) with or after a steep rise, even if it then levels off. Where the hundredfold dose gave under 45, but over 13.5 and over 22.5 times the usual growth, a dose 1,000 times as long was run too, which counts only if its own rise is steep. All those runs start from the clean face, which a longer dose can poison sooner, so a rise can be missed. The amounts are given up to 400 °C, and not for the further runs. All four functionals put every checked deposition from a halide, a carbonyl or RuO4 too far uphill, by about half of its enthalpy's mean size, so a lack of growth, or etching, may be false even where they agree.", "doubt": "The precursor's carbon has no sink in the model's main runs, so any that stays shuts the face, and limits the growth by assumption. A lack of deposition by the precursor alone, or a window's upper end, is therefore no sign that it's stable. In the other limit, if its carbon can also become graphite with no barrier, which may be too easy, the precursor alone first goes on depositing at 350 °C in rev-vdW-DF2. Only bare C atoms and chains become graphite, so any other fragments can jam the face, and delay that by over 100 K. At 325 °C in r²SCAN+rVV10; 400 °C in optB88-vdW the cycles don't settle, but swing, and their mean is given. Such swings need the model's uniform layer, and may not be real. In rev-vdW-DF2 at 350 °C a dose converts or removes nearly all of the main solid in the one layer within reach, so with a deeper reach it might go on.", "rev-vdW-DF2": {"outcomes": {"50 to 125 °C": "no growth of CoAl, with solid Al2O3 favoured", "150 to 200 °C": "no growth of CoAl, with solid AlN favoured", "225 to 325 °C": "no growth of CoAl", "350 °C": "self-limited growth, off the film's composition, with solid C favoured; a dose converts or removes nearly all of the main solid within reach, so the amounts may depend on that assumed depth", "375 to 425 °C": "self-limited growth, with solid C favoured", "450 °C": "self-limited growth, off the film's composition, with solid C favoured", "475 to 650 °C": "self-limited growth, off the film's composition"}, "°C": [100, 150, 200, 250, 300, 350, 400], "Co in a cycle": [0.011, 0, 0, 0, 0, 1.0, 1.7], "Al in a cycle": [0.01, 0, 0, 0, 0, 1.9, 2.2], "Co from the precursor alone, with no sink for its carbon": [0, 0, 0, 0, 0, 0, 0], "Co from the precursor alone, if its residues can form solids, and its carbon graphite, with no barrier": [0, 0, 0, 0, 0, 0.34, 4.4], "where_the_layer_swings_from_cycle_to_cycle_so_that_the_last_ones'_mean_is_given": "425 °C", "C left in broken ligands by its first dose": [12, 12, 15, 22, 22, 22, 22], "at_325_°C_where_the_cycles_give_no_growth": {"left_on_each_nm2": {"Al(N(CH3)2)*": 4.4, "CCHCHCHC*": 2.5, "CCHCHCC*": 1.9, "Co*": 0.16}, "most_limiting_step": "CCHCHCC* → CHCC* + CHC*, in the dose and purge of Al(N(CH3)2)3. Its barrier on the bare face is 1.66 eV. Made ten times faster both ways, it raises the growth a few cycles later from 0.0027 to 0.88, the most of 26 tried that pile up no residue. Over the last 20 of 200 more cycles the mean growth is 0.91 with that haste, and 0.0044 without."}}, "r²SCAN+rVV10": {"°C": [100, 150, 200, 250, 300, 350, 400], "Co in a cycle": [0, 0, 0, 0, 0, 2.0, 3.6], "Al in a cycle": [0, 0, 0, 0, 0], "Co from the precursor alone, with no sink for its carbon": [0, 0, 0, 0, 0, 0, 0], "Co from the precursor alone, if its residues can form solids, and its carbon graphite, with no barrier": [0, 0, 0, 0, 0, 4.4, 4.5], "still_changing_in_the_last_cycle": "200 °C", "where_the_layer_swings_from_cycle_to_cycle_so_that_the_last_ones'_mean_is_given": "325 °C", "C left in broken ligands by its first dose": [12, 11, 12, 15, 22, 22, 22], "at_300_°C_where_the_cycles_give_no_growth": {"left_on_each_nm2": {"Al(N(CH3)2)*": 3.3, "CCHCHCHC*": 3.2, "H*": 2.1, "CCHCHCC*": 1.2}, "most_limiting_step": "The face is still slowly filling with C, of which the doses remove less than they bring."}}, "optB88-vdW": {"outcomes": {"50 to 75 °C": "no growth of CoAl, with solid Al2O3 favoured", "100 to 200 °C": "no growth of CoAl, with solid AlN favoured", "225 to 350 °C": "no growth of CoAl", "375 °C": "self-limited growth, off the film's composition, with solid C favoured", "400 °C": "self-limited growth, with solid C favoured", "425 °C": "self-limited growth, off the film's composition, with solid C favoured", "450 °C": "self-limited growth, with solid C favoured", "475 °C": "self-limited growth, off the film's composition, with solid C favoured", "500 to 650 °C": "self-limited growth, off the film's composition"}, "°C": [100, 150, 200, 250, 300, 350, 400], "Co in a cycle": [0.0062, 0, 0, 0, 0, 0, 1.1], "Al in a cycle": [0.005, 0, 0, 0, 0, 0.018, 1.6], "Co from the precursor alone, with no sink for its carbon": [0.0071, 0, 0, 0, 0, 0, 0], "Co from the precursor alone, if its residues can form solids, and its carbon graphite, with no barrier": [0.0071, 0, 0, 0, 0, 0, 4.1], "still_changing_in_the_last_cycle": "125 °C", "earlier_cycles_that_did_grow_where_the_last_doesn't,_if_ten_or_more": {"150 °C": 10}, "where_the_layer_swings_from_cycle_to_cycle_so_that_the_last_ones'_mean_is_given": "400 °C", "C left in broken ligands by its first dose": [7.4, 7.3, 19, 22, 22, 22, 22], "at_350_°C_where_the_cycles_give_no_growth": {"left_on_each_nm2": {"Al(N(CH3)2)*": 4.4, "CCHCHCHC*": 3.1, "CCHCHCC*": 1.3, "Co*": 0.23}, "most_limiting_step": "CCHCHCC* → CHCC* + CHC*, in the dose and purge of Al(N(CH3)2)3. Its barrier on the bare face is 1.71 eV. Made ten times faster both ways, it raises the growth a few cycles later from 0.0029 to 0.64, the most of 28 tried that pile up no residue. Over the last 20 of 200 more cycles the mean growth is 0.63 with that haste, and 0.0027 without."}}, "RPBE": {"outcomes": {"50 to 100 °C": "no growth of CoAl, with solid Al2O3 favoured", "125 to 150 °C": "no growth of CoAl, with solid AlN favoured", "175 to 350 °C": "no growth of CoAl", "375 to 400 °C": "self-limited growth, off the film's composition", "425 to 500 °C": "self-limited growth, off the film's composition, with solid C favoured", "525 to 650 °C": "self-limited growth, off the film's composition"}, "°C": [100, 150, 200, 250, 300, 350, 400], "Co in a cycle": [0, 0.0051, 0, 0, 0, 0, 0.76], "Al in a cycle": [0, 0, 0, 0, 0, 0, 0.13], "Co from the precursor alone, with no sink for its carbon": [0, 0.015, 0, 0, 0, 0, 0], "Co from the precursor alone, if its residues can form solids, and its carbon graphite, with no barrier": [0, 0.015, 0, 0, 0, 0.048, 0.54], "still_changing_in_the_last_cycle": "175 °C", "earlier_cycles_that_did_grow_where_the_last_doesn't,_if_ten_or_more": {"225 °C": 10, "300 °C": 10, "325 °C": 10}, "C left in broken ligands by its first dose": [0, 0.24, 8.0, 14, 14, 14, 14], "at_350_°C_where_the_cycles_give_no_growth": {"left_on_each_nm2": {"CCHCHCHC*": 4.3, "Co*": 1.6, "CCHCHCC*": 0.096, "Al(N(CH3)2)*": 0.058}, "most_limiting_step": "CCHCHCC* → CHCC* + CHC*, in the dose and purge of Al(N(CH3)2)3. Its barrier on the bare face is 1.89 eV. Made ten times faster both ways, it raises the growth a few cycles later from 0.0043 to 0.033, the most of 20 tried that pile up no residue. Over the last 20 of 200 more cycles the mean growth is 0.033 with that haste, and 0.0043 without."}}, "rev-vdW-DF2, if every adsorbate crowds every other": {"50 to 100 °C": "no growth of CoAl, with solid Al2O3 favoured", "125 to 225 °C": "no growth of CoAl", "250 to 375 °C": "no growth of CoAl, with solid C favoured", "400 to 450 °C": "self-limited growth, off the film's composition, with solid C favoured", "475 to 650 °C": "self-limited growth, off the film's composition"}}, "one_simulated_cycle": {"about": "Cycle 58 of rev-vdW-DF2's simulation at 375 °C, on each nm². Only the largest amounts are given.", "doses": [{"dose": "CoCp(CO)2", "gases_given_off_less_taken_up": {"CO(g)": 3.2, "H2(g)": 2.4, "CoCp(CO)2(g)": -1.6}, "left_after_its_purge": {"Al*": 13, "CCHCHCC*": 2.4, "CCC*": 1.3, "CCHCC*": 1.0}, "change_in_solids": {"CoAl(s)": 2.4, "Co2Al5(s)": -0.39, "Co2Al9(s)": -0.022}}, {"dose": "Al(N(CH3)2)3", "gases_given_off_less_taken_up": {"CH3NCH2(g)": 1.6, "[Al(N(CH3)2)3]2(g)": -0.82, "H2(g)": 0.8, "Al(N(CH3)2)3(g)": -0.38}, "left_after_its_purge": {"Al*": 11, "Al(N(CH3)2)*": 4.5, "CCHCHCC*": 2.4, "CCC*": 1.3, "CCHCC*": 1.0}, "change_in_solids": {"CoAl(s)": 0.19, "Co2Al5(s)": -0.082}}, {"dose": "H2", "gases_given_off_less_taken_up": {"H2(g)": -3.0, "HCN(g)": 3.0, "C2H4(g)": 2.6, "CH4(g)": 1.8, "CH3NCH2(g)": 1.4, "CH3CHCH2(g)": 1.3, "HN(CH3)2(g)": 0.046}, "left_after_its_purge": {"Al*": 13, "CCHCC*": 1.0, "C*": 0.99, "CCC*": 0.93, "CCHCHCC*": 0.77, "C2*": 0.14}, "change_in_solids": {"CoAl(s)": -1.3, "Co2Al5(s)": 0.59, "Co2Al9(s)": 0.044}}]}, "simulated_window_up_to_400_°C": {"rev-vdW-DF2": "none", "r²SCAN+rVV10": "375 °C", "optB88-vdW": "none", "RPBE": "none", "agreement": "The functionals disagree on whether there is one.", "rev-vdW-DF2, if every adsorbate crowds every other": "none", "what the precursor's own deposition leaves of each window if its carbon can also become graphite with no barrier": {"r²SCAN+rVV10": "none"}, "self-limited growth, without the window's other conditions": {"rev-vdW-DF2": "350 to 400 °C", "r²SCAN+rVV10": "325 to 400 °C", "optB88-vdW": "375 to 400 °C", "RPBE": "375 to 400 °C"}}}